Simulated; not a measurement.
{"formula": "Nb2MnPt3", "space_group": "Cmmm", "property": "plasma frequency and Fermi velocity", "method": {"name": "r²SCAN", "program": "The DFT code and BoltzTraP2 26.3.1", "known_error": "In our tests on 28 metals, its plasma frequencies missed the measured ones by 13% in the median and were mostly too high, most of all in the magnets Fe and FeSn, at 1.7 and 2.6 times the measured."}, "notes": ["BoltzTraP2 interpolated the bands from 1296 irreducible k-points. The sums over the Fermi surface are at 300 K, without spin–orbit coupling. The plasma frequency is Drude's, unscreened. All electrons are taken to have one mean free path λ, which isn't calculated. Correlations that make electrons heavier are left out.", "These are the figures of the magnetic order that is given, and can change much with that order.", "The remaining notes are on the crystal's structure and ground state.", "r²SCAN can give a metal moments that are too large, or that the real one lacks, and can choose the wrong order."], "values": {"plasma_frequency_eV": 4.09, "rms_fermi_velocity_1e5_m_per_s": 4.14, "resistivity_times_mean_free_path_1e-16_ohm_m2": 13.6, "lowest_plasma_frequency_eV": 2.88, "highest_plasma_frequency_eV": 5.05, "resistivity_times_mean_free_path_along_best_axis_1e-16_ohm_m2": 9.88, "resistivity_times_mean_free_path_along_worst_axis_1e-16_ohm_m2": 24.7}, "structure": {"cell": {"a": 3.956, "b": 11.855, "c": 4.007}, "sites": [["Nb", "4i", 0, 0.334, 0], ["Mn", "2a", 0, 0, 0], ["Pt", "2c", 0.5, 0, 0.5], ["Pt", "4j", 0, 0.1655, 0.5]], "relaxed_in": "r²SCAN", "starting_structure": "a calculated one from the Alexandria database"}, "ground_state": {"method": "r²SCAN", "program": "dft", "energy_above_hull_meV_per_atom": 106, "magnetic_order": "antiferromagnetic"}, "notes_on_the_results": {"notes": ["The plasma frequency is 5.05 eV along c, 4.05 along a and 2.88 along b, with a root mean square of 4.09. On their own k-mesh, these sums have 0.58 states per eV and atom at the Fermi level.", "The resistivity times λ is 9.88 × 10⁻¹⁶ Ω m² along c, 12.8 along a and 24.7 along b, with a harmonic mean of 13.6."]}, "run_times": {"this_property": ["r²SCAN single point with band energies, 10 runs (12 atoms, 486 k-points, spin-polarised): from 12 s (bands at 80 k-points) to 1.7 min (bands at 432 k-points) on 16 vCPUs, summing to 13 min.", "BoltzTraP2, band interpolation and Boltzmann transport, 4 runs (12 atoms, 20 bands): from 10 s (80 irreducible k-points) to 30 s (1,296 irreducible k-points) on 4 vCPUs (AMD EPYC), summing to 73 s.", "Together these used 3.5 vCPU-hours."]}}